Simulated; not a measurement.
{"formula": "Ti3Ni12Ga", "space_group": "P-6m2", "property": "Bader charges", "method": {"name": "r²SCAN, with Bader's analysis of the density", "program": "our DFT code", "known_error": "In our tests on over 100 crystals, our DFT code's and VASP's mean charges of an element differed by 0.01 e in the median, and by about 0.3 e at most, in perchlorates, where our DFT code's match a calculation with all the electrons."}, "notes": ["Sites are numbered by element in the order of the structure's list, and are given only where an element's atoms differ by 0.05 e or more.", "A Bader charge is not an oxidation state: in a salt it's usually smaller, and in an alloy it also counts how the atoms share the space.", "Our own script averages the atoms' charges, and gives any maximum of the density on a bond between two like atoms of a non-metal or metalloid to those atoms.", "Electrons between the atoms, as in an electride, count as an atom's unless the density has a maximum there."], "caution": "The crystal's structure or ground state is in some doubt; see the notes after the results.", "values": {"mean_charges_e": {"Ti": 1.45, "Ni": -0.4, "Ga": 0.49}, "charges_of_unlike_sites_e": {"Ni1": -0.49, "Ni2": -0.32, "Ni3": -0.4}, "mean_basin_volumes_Å3": {"Ti": 8.8, "Ni": 11.9, "Ga": 11.0}}, "structure": {"cell": {"a": 5.041, "c": 8.211}, "sites": [["Ti", "1a", 0, 0, 0], ["Ti", "2h", "1/3", "2/3", 0.2463], ["Ni", "3j", 0.5063, 0.4937, 0], ["Ni", "3k", 0.1616, 0.8384, 0.5], ["Ni", "6n", 0.8335, 0.1665, 0.2504], ["Ga", "1f", "2/3", "1/3", 0.5]], "relaxed_in": "r²SCAN", "starting_structure": "a calculated one, made by putting other elements into a structure from the Materials Project or the Crystallography Open Database and relaxing it with the learned potential PET-OMat"}, "ground_state": {"method": "r²SCAN", "program": "our DFT code", "energy_above_hull_meV_per_atom": 10, "magnetic_order": "ferromagnetic", "kind_of_order_is_decided_in_this_method": false}, "notes_on_the_results": {"notes": ["The remaining notes are on the crystal's structure and ground state.", "Another structure of this formula, one from Alexandria in space group P4/mmm, lies 9 meV per atom below the crystal.", "The magnetic order is undecided, since no order with opposed spins was tried. DFT often gives a metal weak moments that the real one lacks, so this one's may not be real."]}, "run_times": {"this_property": ["Our DFT code, r²SCAN single point with Bader charges (16 atoms, 600 k-points, spin-polarised): 2.3 min on 16 vCPUs (Intel Xeon)."]}}